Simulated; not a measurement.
{"material": "amorphous Hf₁O₁.₂₂N₀.₅₂ on monolayer WSe₂", "family": "amorphous insulators on monolayer channels", "design": {"channel": "WSe2", "host": "Hf", "guest": null, "share": 0.1, "nitrogen": 0.3}, "what": "one periodic stack of amorphous Hf₁O₁.₂₂N₀.₅₂ and monolayer WSe₂, with two interfaces", "formula": "Hf44W12H8N24O56Se24", "method": "A stack is periodic, with one perfect trigonal prismatic sheet of 12 formula units between the two faces of a film of the insulator. The film was melted and quenched alone by the learned potential PET-MAD, with every mass set to 25 u, and four hydrogens on each face, which extra anions balance (two H₂O in an oxide). Restraints kept it within 21 Å, the anions apart, and each hydrogen on an anion near its face. That potential, with D3's dispersion, laid the sheet on the film and set the stack's height. Then r²SCAN+rVV10 relaxed its atoms for up to about eight steps at Γ, and r²SCAN at one other k-point lined up the sheet and the film's middle by the potentials at their atoms. The insulator's edges are medians over 6 cells of the glass alone, which PET-MAD quenched and r²SCAN relaxed. They are from PBE0 with 1/ε∞ of exact exchange, in one snapshot of PET-MAD's zero-point and 300 K vibrations. The sheet is cut from the 2H crystal, as r²SCAN+rVV10 relaxes that. Its edges are the free sheet's in HSE06, each moved as spin–orbit coupling moves r²SCAN's. The code is our DFT code, but for the crystal, the spin–orbit shifts and the glass's ε∞, which are VASP's.", "check_against_measurements": {"summary": "This method failed its check, against 20 barriers for holes by photoemission on MoS₂ and WS₂ of one or more layers. A change of insulator was 1.31 eV off (root mean square), where 0.5 was allowed and predicting no change gives 1.28. The values were 1.0 eV off, and the worst, one each of TiO₂ and ZnO, 2.5 eV. Three changes of channel on silica were 0.95 eV off, against 0.57. Six conduction edges by internal photoemission were from 0.4 eV too low to 1.4 eV too high. These figures are from before hydrogen was tethered to the anions in the melt. The channel's gap, which the barrier for electrons subtracts, is unchecked, as are the density, the permittivity and the bonds.", "properties": {}}, "caveats": ["The barriers rest on the dipoles of the film's faces, which the potential and the assumed amount of hydrogen set, and the standard errors leave that out. The potential feels no long-range field, and nothing keeps a film unpolarised. So a stack's barriers are for the film's middle, between faces whose own can differ by 2 eV. An insulator that is grown on a sheet may meet it quite differently, and its screening of the sheet's gap isn't included.", "A stack has a gap if r²SCAN gives it over 0.3 eV at its one k-point. The others are averaged in, and the mean is unsound if they are the majority.", "By our own rule, a cell is partly crystallised if its cations' strongest Bragg peak is over half a perfect crystal's. Glassy ones have 0.15 to 0.4 of it, and some lie between.", "The hybrid's gaps of these glasses can miss those of real films by about 2 eV either way. Silica's is 9.9 eV against a measured 8.9 (Afanas'ev and Stesmans, 2000).", "The quick quench leaves defects in some films, such as molecules of water, or silicon with under four anions."], "this_stack": {"electron_barrier_ev": 1.292, "hole_barrier_ev": 1.254, "r2scan_gap_at_one_k_point_ev": 2.277}, "mean_of_all_stacks": {"electron_barrier_ev": 1.164, "hole_barrier_ev": 1.382, "percent_with_a_gap": 100.0}, "partly_crystallised": false, "strongest_bragg_peak_of_the_cations": 0.297, "closest_pair_across_without_hydrogen": {"atoms": "Se–O", "angstrom": 2.97}, "hydrogens_on_no_anion": 0, "oxygens_with_two_or_more_hydrogens": 0, "quench_ps": 13.8, "structure_from_learned_potential": {"lattice_angstrom": [[11.424, 0.0, 0.0], [-5.712, 9.894, 0.0], [0.0, 0.0, 24.403]], "sites_fractional": [["W", 0.1672, 0.667, 0.0642], ["Se", 0.8356, 0.3357, 0.9968], ["Se", 0.8365, 0.3381, 0.1315], ["W", 0.3354, 0.0042, 0.0642], ["Se", 0.0026, 0.6697, 0.996], ["Se", 0.0025, 0.6691, 0.1328], ["W", 0.1697, 0.1694, 0.065], ["Se", 0.835, 0.8347, 0.9976], ["Se", 0.8363, 0.8356, 0.1334], ["W", 0.3357, 0.5021, 0.0652], ["Se", 0.0029, 0.1684, 0.9966], ["Se", 0.0032, 0.1696, 0.1328], ["W", 0.5026, 0.8344, 0.0641], ["Se", 0.1699, 0.5018, 0.9963], ["Se", 0.1681, 0.5022, 0.1331], ["W", 0.5023, 0.3371, 0.0656], ["Se", 0.1686, 0.0027, 0.9963], ["Se", 0.1693, 0.0024, 0.1331], ["W", 0.6683, 0.6686, 0.0655], ["Se", 0.3361, 0.3359, 0.9969], ["Se", 0.3353, 0.336, 0.1338], ["W", 0.8369, 0.0022, 0.0651], ["Se", 0.5025, 0.668, 0.9966], ["Se", 0.5016, 0.6694, 0.1335], ["W", 0.6687, 0.1693, 0.0648], ["Se", 0.3355, 0.8356, 0.9967], ["Se", 0.3337, 0.835, 0.1304], ["W", 0.8356, 0.5044, 0.0644], ["Se", 0.5027, 0.1714, 0.9974], ["Se", 0.5023, 0.1692, 0.1331], ["W", 0.0026, 0.8358, 0.0649], ["Se", 0.668, 0.5028, 0.9968], ["Se", 0.6699, 0.5033, 0.1337], ["W", 0.0035, 0.336, 0.0645], ["Se", 0.6701, 0.0024, 0.9968], ["Se", 0.669, 0.0011, 0.1319], ["Hf", 0.2816, 0.5391, 0.6775], ["O", 0.4285, 0.9264, 0.4605], ["O", 0.0113, 0.8767, 0.6318], ["O", 0.3349, 0.5175, 0.6058], ["O", 0.6022, 0.5844, 0.7662], ["Hf", 0.6613, 0.9742, 0.2769], ["O", 0.7578, 0.7019, 0.6107], ["O", 0.8888, 0.6887, 0.2939], ["O", 0.825, 0.341, 0.4822], ["O", 0.8026, 0.1444, 0.8457], ["Hf", 0.749, 0.2604, 0.5676], ["Hf", 0.9779, 0.8623, 0.3317], ["O", 0.0925, 0.5097, 0.4402], ["Hf", 0.1871, 0.0615, 0.6065], ["O", 0.0128, 0.6645, 0.585], ["Hf", 0.3356, 0.8229, 0.7042], ["O", 0.6644, 0.3746, 0.5472], ["O", 0.775, 0.6304, 0.4967], ["Hf", 0.3279, 0.8486, 0.3017], ["Hf", 0.9121, 0.7631, 0.5594], ["Hf", 0.4629, 0.0219, 0.6075], ["N", 0.8688, 0.8976, 0.8593], ["Hf", 0.7824, 0.59, 0.7537], ["N", 0.8995, 0.042, 0.6161], ["O", 0.1391, 0.7373, 0.4859], ["Hf", 0.8598, 0.0327, 0.4], ["O", 0.6679, 0.9205, 0.4558], ["N", 0.4864, 0.7024, 0.6741], ["Hf", 0.5477, 0.9717, 0.3918], ["O", 0.626, 0.0404, 0.5572], ["O", 0.2823, 0.0683, 0.4461], ["Hf", 0.1539, 0.2869, 0.3625], ["O", 0.2639, 0.941, 0.6557], ["O", 0.2445, 0.7832, 0.8579], ["N", 0.5984, 0.5322, 0.3238], ["O", 0.9355, 0.1087, 0.4719], ["N", 0.1105, 0.4234, 0.5471], ["N", 0.7961, 0.8213, 0.3875], ["Hf", 0.9619, 0.4202, 0.696], ["Hf", 0.3034, 0.5823, 0.4185], ["N", 0.3405, 0.8393, 0.5664], ["O", 0.9517, 0.0791, 0.7529], ["Hf", 0.9105, 0.9465, 0.6873], ["O", 0.8957, 0.7705, 0.7187], ["O", 0.7303, 0.3346, 0.306], ["Hf", 0.8003, 0.9985, 0.5424], ["Hf", 0.2768, 0.048, 0.7349], ["Hf", 0.8721, 0.286, 0.3209], ["O", 0.589, 0.8671, 0.818], ["N", 0.7357, 0.0821, 0.3513], ["Hf", 0.1722, 0.5393, 0.3026], ["Hf", 0.7689, 0.514, 0.3281], ["Hf", 0.1417, 0.2488, 0.7487], ["O", 0.6386, 0.3731, 0.7536], ["O", 0.4836, 0.4584, 0.5528], ["N", 0.5192, 0.6243, 0.4182], ["O", 0.8138, 0.2761, 0.7439], ["N", 0.2383, 0.697, 0.3641], ["Hf", 0.0666, 0.6553, 0.4072], ["O", 0.2496, 0.6875, 0.2504], ["Hf", 0.6969, 0.7437, 0.4621], ["Hf", 0.0892, 0.6746, 0.8104], ["O", 0.5193, 0.9805, 0.6793], ["Hf", 0.5477, 0.726, 0.7522], ["O", 0.8994, 0.64, 0.8168], ["Hf", 0.4303, 0.904, 0.8301], ["Hf", 0.5073, 0.3136, 0.603], ["O", 0.8518, 0.5524, 0.4045], ["O", 0.9682, 0.2592, 0.3912], ["Hf", 0.2699, 0.9459, 0.5026], ["N", 0.0939, 0.3417, 0.6839], ["Hf", 0.622, 0.7216, 0.3385], ["O", 0.9876, 0.5003, 0.3314], ["N", 0.4314, 0.0271, 0.351], ["O", 0.8833, 0.2028, 0.5441], ["Hf", 0.7255, 0.445, 0.4694], ["O", 0.737, 0.8563, 0.2767], ["O", 0.7328, 0.8754, 0.7346], ["Hf", 0.9995, 0.3207, 0.4755], ["Hf", 0.2947, 0.4297, 0.5274], ["N", 0.2269, 0.3696, 0.4455], ["O", 0.6169, 0.7829, 0.548], ["O", 0.2934, 0.213, 0.7766], ["O", 0.0627, 0.3274, 0.2934], ["N", 0.2975, 0.4843, 0.3443], ["Hf", 0.4643, 0.3754, 0.7341], ["Hf", 0.4602, 0.4334, 0.3818], ["N", 0.42, 0.2047, 0.686], ["O", 0.3102, 0.2443, 0.3512], ["N", 0.1776, 0.6421, 0.661], ["O", 0.0824, 0.8436, 0.3903], ["O", 0.0521, 0.5055, 0.7706], ["N", 0.1772, 0.93, 0.2946], ["O", 0.9005, 0.3504, 0.621], ["Hf", 0.5947, 0.1854, 0.7164], ["Hf", 0.5568, 0.6271, 0.6103], ["Hf", 0.0305, 0.258, 0.6061], ["Hf", 0.0461, 0.738, 0.6717], ["N", 0.3404, 0.6318, 0.5035], ["Hf", 0.7966, 0.9863, 0.8099], ["Hf", 0.9315, 0.3274, 0.8196], ["O", 0.5374, 0.4661, 0.6594], ["O", 0.5034, 0.0256, 0.8922], ["O", 0.366, 0.7301, 0.7672], ["N", 0.8076, 0.1741, 0.2438], ["Hf", 0.2791, 0.0576, 0.3669], ["N", 0.1598, 0.8134, 0.7455], ["N", 0.4339, 0.0286, 0.7681], ["O", 0.3287, 0.4437, 0.7387], ["N", 0.5132, 0.8307, 0.3338], ["O", 0.1926, 0.236, 0.5807], ["O", 0.0837, 0.3008, 0.8153], ["O", 0.8617, 0.8767, 0.5109], ["O", 0.986, 0.4838, 0.8722], ["O", 0.5663, 0.3679, 0.4237], ["O", 0.1091, 0.9373, 0.5411], ["O", 0.1289, 0.0833, 0.6908], ["O", 0.8906, 0.5524, 0.6952], ["Hf", 0.1726, 0.6374, 0.5561], ["O", 0.4848, 0.9529, 0.2408], ["O", 0.027, 0.065, 0.3542], ["Hf", 0.477, 0.8279, 0.5164], ["N", 0.6234, 0.2246, 0.633], ["N", 0.3737, 0.1199, 0.5671], ["H", 0.1961, 0.9771, 0.2572], ["H", 0.7623, 0.215, 0.221], ["H", 0.8853, 0.1807, 0.2209], ["H", 0.453, 0.9141, 0.2046], ["H", 0.8808, 0.9118, 0.9004], ["H", 0.5845, 0.109, 0.8994], ["H", 0.8908, 0.8247, 0.8487], ["H", 0.9534, 0.4879, 0.9082]]}, "structure_after_r2scan": {"lattice_angstrom": [[11.424, 0.0, 0.0], [-5.712, 9.894, 0.0], [0.0, 0.0, 24.403]], "sites_fractional": [["W", 0.1731, 0.6601, 0.0602], ["Se", 0.8401, 0.328, 0.9927], ["Se", 0.8419, 0.3309, 0.1277], ["W", 0.3422, 0.9971, 0.0603], ["Se", 0.0082, 0.6634, 0.992], ["Se", 0.0084, 0.6617, 0.1295], ["W", 0.1746, 0.1619, 0.061], ["Se", 0.8411, 0.8278, 0.9939], ["Se", 0.8421, 0.8285, 0.1301], ["W", 0.3409, 0.4957, 0.061], ["Se", 0.008, 0.1612, 0.9922], ["Se", 0.0089, 0.1629, 0.1295], ["W", 0.5083, 0.828, 0.0603], ["Se", 0.1752, 0.4949, 0.9916], ["Se", 0.1738, 0.4949, 0.1294], ["W", 0.5086, 0.3292, 0.0616], ["Se", 0.1746, 0.9958, 0.9922], ["Se", 0.1757, 0.9958, 0.1295], ["W", 0.6738, 0.6615, 0.0616], ["Se", 0.3417, 0.3287, 0.9929], ["Se", 0.341, 0.3291, 0.1296], ["W", 0.8422, 0.9956, 0.0615], ["Se", 0.5081, 0.6614, 0.9923], ["Se", 0.5071, 0.662, 0.1298], ["W", 0.6729, 0.161, 0.0608], ["Se", 0.3415, 0.8288, 0.9921], ["Se", 0.3394, 0.8275, 0.1271], ["W", 0.8413, 0.4975, 0.0605], ["Se", 0.5083, 0.1643, 0.9924], ["Se", 0.5078, 0.162, 0.1299], ["W", 0.0091, 0.8288, 0.0613], ["Se", 0.6735, 0.4958, 0.9925], ["Se", 0.6754, 0.4959, 0.1301], ["W", 0.0091, 0.3288, 0.0604], ["Se", 0.676, 0.995, 0.9926], ["Se", 0.674, 0.9938, 0.129], ["Hf", 0.2785, 0.5367, 0.6775], ["O", 0.4259, 0.9298, 0.4627], ["O", 0.01, 0.8793, 0.6336], ["O", 0.3364, 0.5284, 0.605], ["O", 0.6017, 0.5868, 0.768], ["Hf", 0.6557, 0.9748, 0.2791], ["O", 0.7581, 0.711, 0.6139], ["O", 0.8832, 0.6906, 0.2962], ["O", 0.8253, 0.3463, 0.484], ["O", 0.8008, 0.1459, 0.8458], ["Hf", 0.7484, 0.2627, 0.5689], ["Hf", 0.9747, 0.8648, 0.3333], ["O", 0.0907, 0.5143, 0.4418], ["Hf", 0.1861, 0.0636, 0.6088], ["O", 0.0106, 0.6668, 0.5863], ["Hf", 0.3342, 0.821, 0.7037], ["O", 0.6593, 0.3734, 0.5483], ["O", 0.7722, 0.6314, 0.4997], ["Hf", 0.3216, 0.8501, 0.3019], ["Hf", 0.9112, 0.7681, 0.5611], ["Hf", 0.4634, 0.024, 0.6091], ["N", 0.8761, 0.9026, 0.8552], ["Hf", 0.7831, 0.593, 0.7559], ["N", 0.8993, 0.0446, 0.6163], ["O", 0.1366, 0.7413, 0.4875], ["Hf", 0.855, 0.0339, 0.4017], ["O", 0.667, 0.9233, 0.4573], ["N", 0.4796, 0.7047, 0.6772], ["Hf", 0.5433, 0.9741, 0.3933], ["O", 0.6247, 0.0441, 0.5582], ["O", 0.2784, 0.0716, 0.4482], ["Hf", 0.1501, 0.2887, 0.3629], ["O", 0.264, 0.9429, 0.658], ["O", 0.2443, 0.7928, 0.8606], ["N", 0.5947, 0.5315, 0.3258], ["O", 0.9348, 0.1104, 0.473], ["N", 0.1112, 0.4251, 0.5482], ["N", 0.7924, 0.8222, 0.3893], ["Hf", 0.9634, 0.426, 0.6964], ["Hf", 0.3015, 0.5859, 0.4181], ["N", 0.3398, 0.8394, 0.5694], ["O", 0.9457, 0.0833, 0.7512], ["Hf", 0.9058, 0.9466, 0.6874], ["O", 0.896, 0.7739, 0.7213], ["O", 0.7253, 0.336, 0.3071], ["Hf", 0.7986, 0.0023, 0.5426], ["Hf", 0.2769, 0.0496, 0.7372], ["Hf", 0.8665, 0.2871, 0.3224], ["O", 0.5889, 0.8695, 0.8184], ["N", 0.7312, 0.0851, 0.3532], ["Hf", 0.1652, 0.541, 0.3033], ["Hf", 0.7666, 0.5152, 0.3308], ["Hf", 0.1404, 0.2485, 0.7493], ["O", 0.6384, 0.3763, 0.7548], ["O", 0.4849, 0.4648, 0.5545], ["N", 0.517, 0.6253, 0.4188], ["O", 0.8149, 0.2808, 0.7448], ["N", 0.2333, 0.6989, 0.3642], ["Hf", 0.0624, 0.657, 0.4087], ["O", 0.2446, 0.6883, 0.2508], ["Hf", 0.6931, 0.743, 0.4642], ["Hf", 0.0931, 0.6775, 0.8117], ["O", 0.5189, 0.9823, 0.6807], ["Hf", 0.5439, 0.7263, 0.7551], ["O", 0.9033, 0.6434, 0.8179], ["Hf", 0.4294, 0.907, 0.8308], ["Hf", 0.5051, 0.3156, 0.6046], ["O", 0.8486, 0.5562, 0.4073], ["O", 0.9644, 0.2604, 0.3925], ["Hf", 0.2677, 0.9498, 0.5044], ["N", 0.0928, 0.3429, 0.6848], ["Hf", 0.62, 0.7211, 0.3395], ["O", 0.981, 0.5028, 0.3338], ["N", 0.4248, 0.0263, 0.3526], ["O", 0.8833, 0.2062, 0.5448], ["Hf", 0.7233, 0.447, 0.4718], ["O", 0.7307, 0.8576, 0.2777], ["O", 0.7286, 0.8737, 0.735], ["Hf", 0.9998, 0.3242, 0.4763], ["Hf", 0.296, 0.4354, 0.5277], ["N", 0.222, 0.3716, 0.4457], ["O", 0.6137, 0.7839, 0.5493], ["O", 0.2928, 0.2146, 0.7784], ["O", 0.0556, 0.3292, 0.2943], ["N", 0.2927, 0.486, 0.3443], ["Hf", 0.4639, 0.3777, 0.736], ["Hf", 0.4574, 0.4325, 0.3834], ["N", 0.4192, 0.2073, 0.6879], ["O", 0.3054, 0.2453, 0.3532], ["N", 0.1715, 0.6388, 0.6626], ["O", 0.0806, 0.8471, 0.3917], ["O", 0.0543, 0.5076, 0.7715], ["N", 0.1748, 0.9326, 0.2961], ["O", 0.9, 0.3516, 0.6223], ["Hf", 0.5957, 0.1894, 0.718], ["Hf", 0.5557, 0.6316, 0.6124], ["Hf", 0.0295, 0.2594, 0.6072], ["Hf", 0.0428, 0.7408, 0.6737], ["N", 0.3381, 0.6347, 0.5029], ["Hf", 0.7956, 0.9895, 0.8087], ["Hf", 0.9321, 0.3297, 0.82], ["O", 0.5344, 0.4689, 0.6608], ["O", 0.5284, 0.0286, 0.8919], ["O", 0.3634, 0.7369, 0.7702], ["N", 0.8019, 0.1751, 0.2449], ["Hf", 0.2733, 0.0583, 0.3688], ["N", 0.1598, 0.8136, 0.7463], ["N", 0.4365, 0.0344, 0.7695], ["O", 0.3262, 0.4437, 0.7396], ["N", 0.509, 0.8321, 0.336], ["O", 0.1954, 0.2409, 0.5846], ["O", 0.0821, 0.2998, 0.816], ["O", 0.8585, 0.878, 0.5123], ["O", 0.9871, 0.485, 0.8733], ["O", 0.566, 0.3696, 0.4248], ["O", 0.1072, 0.9403, 0.5434], ["O", 0.1263, 0.0832, 0.6935], ["O", 0.8875, 0.5541, 0.6965], ["Hf", 0.1699, 0.6391, 0.5575], ["O", 0.4808, 0.95, 0.2407], ["O", 0.0192, 0.0653, 0.3539], ["Hf", 0.4742, 0.8293, 0.5177], ["N", 0.6223, 0.2275, 0.6341], ["N", 0.3715, 0.1207, 0.5689], ["H", 0.1951, 0.9821, 0.2592], ["H", 0.755, 0.2136, 0.2217], ["H", 0.8817, 0.1843, 0.2229], ["H", 0.4465, 0.9009, 0.2065], ["H", 0.8919, 0.9147, 0.8962], ["H", 0.6258, 0.0834, 0.8881], ["H", 0.8996, 0.832, 0.8428], ["H", 0.9428, 0.4929, 0.9054]]}, "definitions": "The barrier for holes is the channel's valence edge less the insulator's, and that for electrons is the insulator's conduction edge less the channel's. By our own rule, the glass's valence edge passes over one filled level for every 20 anions, which in oxides usually puts it 0.2 to 0.7 eV under the highest, and with nitrogen can put it further. Its conduction edge passes over up to as many empty levels that are spread over fewer than ten atoms.", "run_times": ["r²SCAN and HSE06 on the channel in our DFT code, 2 runs (3 to 12 atoms): 24 to 45 s each on 16 vCPUs (AMD EPYC, Intel Xeon).", "melt, quench and vibrations of the glass with PET-MAD, 6 runs (104 atoms): 945 to 2,884 s each on 4 vCPUs (AMD EPYC, Intel Xeon).", "r²SCAN relaxation of the glass in our DFT code, 6 runs (104 atoms): 218 to 362 s each on 16 vCPUs (AMD EPYC, Intel Xeon).", "levels of the glass in our DFT code, once with HSE06 and twice with dielectric-dependent PBE0, 6 runs (104 atoms): 527 to 971 s each on 16 vCPUs (AMD EPYC, Intel Xeon).", "melt and quench of the film with PET-MAD, 16 runs (132 atoms): 1,892 to 2,523 s each on 4 vCPUs (AMD EPYC).", "relaxation of the sheet on the film with PET-MAD and D3, 16 runs (168 atoms): 308 to 618 s each on 4 vCPUs (AMD EPYC, Intel Xeon).", "r²SCAN+rVV10 relaxation of the stack in our DFT code, 16 runs (168 atoms): 92 to 351 s each on 16 vCPUs (AMD EPYC, Intel Xeon)."]}